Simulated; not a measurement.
{"formula": "Ce2Mn2C3", "space_group": "C2/m", "property": "electric field gradients and quadrupole couplings", "method": {"name": "r²SCAN", "program": "dft", "known_error": "In our tests on 74 crystals, none a known magnet or with a U, 83 quadrupole couplings lay typically 10% from the measured ones, but small ones can be far off, and in four salts with nearly degenerate d orbitals Fe's Mössbauer splittings were mostly 1.6 to 3 times too large."}, "notes": ["The gradients are for atoms at rest. Vzz is the tensor's principal value of largest size. A coupling is the size of eQVzz/h, for the isotope's tabulated quadrupole moment Q (Stone, IAEA, INDC(NDS)-0833, 2021). A site's number counts its element's sites in the structure's order.", "Spin–orbit coupling is left out, which can move the gradients at and beside Ce. In our tests it moved some heavy elements' by next to nothing, and Bi's in Bi₂Se₃ by over half.", "The gradients are those of the magnetic state, whose order, uneven filling of the orbitals or slight distortion can give a site a gradient or an asymmetry that the structure's symmetry forbids. Where it makes a site's atoms differ, the largest is given. An NQR line leaves out the hyperfine field of that order, which would split it.", "The remaining notes are on the crystal's structure and ground state.", "r²SCAN leaves the 4f electron of trivalent Ce at the Fermi level, which can make an insulator a metal. A partly filled 4f shell has several states in r²SCAN, and a calculation can end in one that is up to 0.1 eV per atom above the lowest.", "r²SCAN can give a metal moments that are too large, or that the real one lacks, and can choose the wrong order."], "caution": "Some of these results are doubtful; see the notes after them.", "values": {"sites": {"Ce": {"Vzz_1e21_V_per_m2": null}, "Mn": {"Vzz_1e21_V_per_m2": -1.97, "asymmetry": 0.18, "Vzz_axis": "along a", "isotope": "55Mn", "quadrupole_coupling_size_MHz": 15.7, "highest_NQR_line_MHz": 4.68}, "C1": {"Vzz_1e21_V_per_m2": -1.15, "asymmetry": 0.67}, "C2": {"Vzz_1e21_V_per_m2": 1.28, "asymmetry": 0.37}}}, "structure": {"cell": {"a": 10.324, "b": 3.397, "c": 5.687, "beta": 103.9}, "sites": [["Ce", "4i", 0.3986, 0, 0.6805], ["Mn", "4i", 0.1611, 0, 0.8967], ["C", "2a", 0, 0, 0], ["C", "4i", 0.2863, 0, 0.2258]], "relaxed_in": "r²SCAN", "starting_structure": "a calculated one from the Alexandria database"}, "ground_state": {"method": "r²SCAN", "program": "dft", "energy_above_hull_meV_per_atom": 19, "magnetic_order": "antiferromagnetic"}, "notes_on_the_results": {"notes": ["In 10²¹ V/m², Vzz comes out as −16.6 (asymmetry 0.70) at Ce. That isn't given as a value, since the f shell may be partly filled, and this calculation can't be relied on for which of its orbitals are filled.", "By Löwdin's projections, Mn's d orbitals hold 5.68 electrons, and dxy + dx²−y² − (dxz + dyz)/2 − dz² is +0.04, with z along the axis of Vzz. These counts move charge from anions to cations, so they compare only between sites with like neighbours, and to about 0.03 electron. A positive imbalance makes Vzz more positive, but uneven p orbitals, which aren't counted, often outweigh it.", "At C1 and C2, a coarser mesh of k-points may change the gradient by up to a quarter, or by 0.04 × 10²¹ V/m² where it is small."]}, "run_times": {"this_property": ["r²SCAN single point with electric field gradients, 2 runs (14 atoms, spin-polarised): 93 s (450 k-points) and 2.9 min (1,120 k-points) on 16 vCPUs (Intel Xeon).", "r²SCAN single point (14 atoms, 512 k-points, spin-polarised): 78 s on 16 vCPUs (Intel Xeon).", "Together these used 93 vCPU-minutes."]}}